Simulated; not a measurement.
{"step": "N2* → 2 N*", "face": "Ru(0001)", "about": "Part of a network of reactions for the thermal atomic layer deposition of Ru on itself. The slab was cut from the crystal at rev-vdW-DF2's lattice (a = 2.711, c = 4.276 Å), and is 6.4 Å thick, with its lowest 50% of atoms held. In rev-vdW-DF2's tests of this slab with Cl, CO and an adatom, a finer k-mesh than the energies' moved an energy of adsorption by up to 0.01 eV (0.5%), a wider cell (where the site was the same) by 0.01 eV (0.6%), and more held layers by 0.07 eV (3.3%), where the percentages are of those energies' mean size.", "method": "Plane-wave PAW DFT in our DFT code. rev-vdW-DF2 made the structures and vibrations, from starts that learned potentials proposed, and r²SCAN+rVV10, optB88-vdW and RPBE are single points on those structures. optB88-vdW is close kin to rev-vdW-DF2, so their agreement shows little, and RPBE has no dispersion, so it binds large fragments too weakly. A star marks what is adsorbed. Each fragment is alone in its cell on a clean face, where a film that grows is crowded and rough. Energies are electronic, with no zero-point energy unless they say so. The slab is Ru64, with its lowest 32 atoms held, in a cell of 1.02 nm² by 22.5 Å, with a dipole correction. Its k-mesh is 2×2 shifted for structures and 3×3 shifted for energies, which are extrapolated from a Gaussian smearing of 0.2 eV. Each energy had a search for lower electronic states. rev-vdW-DF2's also tested for a magnet, and the other methods have spin only where it found one. Wavenumbers are with the slab held still, so by the reduced mass the stretch of a bond to one of its atoms is too low, by up to about half where that atom is much the lighter. Reactants and products are each at their lowest found, and apart, from runs that aren't among those timed here. Free molecules and solids were relaxed in rev-vdW-DF2 too, in cells and meshes of their own, and each method has one cutoff for them and the slab. Atoms count as bonded within 1.22 times the sum of their covalent radii plus 0.1 Å, and hollows of different stacking aren't told apart.", "search": "The learned potential PET-MAD began 18 scans and 40 guesses with the bonds half made, and refined the lowest, which it also tried at 24 other places. Another learned potential climbed from 32 copies of the lowest tops. DFT tried 1 of the lowest paths, and a lower one may exist. Moves between sites and conformers are taken to be faster than the step. One calculator jumped between all these structures, which is the likely cause of any warning on its trajectory's energy.", "known_errors": ["Against 15 barriers of small molecules on Ru, Rh, Ir and NiAl, derived from measurements (three are those of functionals that match molecular beams, one of them RPBE), the mean absolute error was 0.41 eV (46% of the mean size) in rev-vdW-DF2, 0.50 (55%) in r²SCAN+rVV10, 0.35 (39%) in optB88-vdW and 0.16 (18%) in RPBE. On average rev-vdW-DF2 put the 7 from the gas 0.56 eV (77%) too low, the 5 splittings on the surface 0.29 eV (31%) too low and the 3 recombinations 0.28 eV (22%) too high. In rev-vdW-DF2, 29 differences between them of over 0.2 eV (0.87 on average) were 58% off, and 86% had the right sign. So rev-vdW-DF2 missed our pass mark (0.2 eV and 25%, with differences under 50% off and 85% right in sign). RPBE met it. Trends between faces are barely tested. No measured case had a halogen, a precursor or a large ligand, or was on Mo or a silicide.", "A random 162 steps were searched again on PET-MAD alone, about three times as hard and from another seed. In rev-vdW-DF2 its top was over 0.1 eV lower (about 14% of a typical barrier) in 24, and that much higher in 11. Only 10 of the lower ones were converged saddles that lead to the products, and those were at most 0.5 eV lower.", "As a test of the program alone, VASP made r²SCAN+rVV10 single points on the same structures for 1099 steps of smaller fragments without spin. Its barriers differed from our DFT code's by a mean 0.004 eV (0.6% of their mean size), and by at most 0.03."], "outcome": "The top is a saddle that was converged on DFT's forces, with a negative curvature along its mode. DFT relaxations from its two sides gave the structures before and after it. Those could stop at 0.05 eV/Å, so either may be a shelf and no true minimum.", "top_above_the_reactants_eV": {"rev-vdW-DF2": 1.43, "r²SCAN+rVV10": 1.45, "optB88-vdW": 1.55, "RPBE": 1.83, "range": "0.40 eV, 26% of their mean size (0.12 eV without RPBE)"}, "top_above_the_free_molecule_eV": {"rev-vdW-DF2": 0.69, "r²SCAN+rVV10": 0.61, "optB88-vdW": 0.82, "RPBE": 1.52, "range": "0.91 eV, 100% of their mean size (0.21 eV without RPBE)", "signs": "agree"}, "reaction_energy_eV": {"rev-vdW-DF2": -1.69, "r²SCAN+rVV10": -1.9, "optB88-vdW": -1.57, "RPBE": -1.19, "range": "0.71 eV, 45% of their mean size (0.33 eV without RPBE)", "signs": "agree"}, "rates": {"about": "By transition-state theory, at kT/h over the highest in free energy of the top and the two sides, with no tunnelling, diffusion or count of equivalent paths. Where two fragments meet, a constant is per site, and is to be multiplied by both coverages. The adsorbate's atoms vibrate harmonically on a rigid slab, with imaginary modes and those under 50 cm⁻¹ raised to that, which understates the entropy of what is loosely bound.", "°C": [200, 300, 400], "forward": {"rev-vdW-DF2_zero_point_change_to_the_top_eV": -0.1, "rev-vdW-DF2_prefactor_over_the_top_at_300_°C_per_s": "1.1e+12", "log10_rate_constant_per_s": {"rev-vdW-DF2": [-2.2, 0.3, 2.0], "r²SCAN+rVV10": [-2.4, 0.1, 1.9], "optB88-vdW": [-3.5, -0.8, 1.1], "RPBE": [-6.5, -3.2, -0.9], "range": [4.3, 3.5, 2.9], "range_without_RPBE": [1.3, 1.1, 0.9]}}, "backward": {"rev-vdW-DF2_zero_point_change_to_the_top_eV": -0.08, "rev-vdW-DF2_prefactor_over_the_top_at_300_°C_per_s": "3.2e+13", "log10_rate_constant_per_s": {"rev-vdW-DF2": [-19.0, -13.3, -9.2], "r²SCAN+rVV10": [-21.5, -15.3, -11.0], "optB88-vdW": [-19.1, -13.3, -9.2], "RPBE": [-18.0, -12.4, -8.5], "range": [3.5, 2.9, 2.5], "range_without_RPBE": [2.5, 2.0, 1.8]}}, "from_the_gas": {"about": "Of an ideal gas that is trapped at every collision, and then either leaves or takes this step, on 15 sites a nm².", "collisions_per_site_and_s_at_10_Pa": [15000.0, 14000.0, 13000.0], "log10_chance_per_collision": {"rev-vdW-DF2": [-10.3, -9.0, -8.0], "r²SCAN+rVV10": [-9.4, -8.3, -7.4], "optB88-vdW": [-11.7, -10.1, -9.0], "RPBE": [-19.1, -16.3, -14.3], "range": [9.7, 8.0, 6.9], "range_without_RPBE": [2.3, 1.8, 1.6]}}}, "in_rev-vdW-DF2": {"apart": {"N2*": "N to 1 Ru", "N*": "N to 3 Ru"}, "along_the_path": {"before": {"eV_against_the_top_on_the_structures_mesh": -0.91, "parting_N1–N2_Å": 1.2, "bonded": "N to 1 Ru; N to 2 Ru"}, "top": {"eV_against_the_top_on_the_structures_mesh": 0.0, "parting_N1–N2_Å": 1.67, "bonded": "N to 3 Ru (×2)"}, "after": {"eV_against_the_top_on_the_structures_mesh": -0.91, "parting_N1–N2_Å": 2.29, "bonded": "N to 3 Ru (×2)"}}, "at_the_top": {"bonds_to_the_slab_Å": {"N1–Ru(s)": [1.98, 2.0, 2.0], "N2–Ru(s)": [1.99, 2.12, 2.13]}, "own_bonds_Å": {"N1–N2": 1.67}, "bader_charge_e": -1.26, "bader_charges_e": {"N1": -0.66, "N2": -0.6}, "work_function_eV": {"clean": 5.3, "with_it": 5.45}, "d_band_centre_of_the_bonded_atoms_when_clean_eV": -1.46, "largest_move_of_a_slab_atom_Å": 0.16, "wavenumbers_cm-1": "637i 156 288 397 405 494", "structure_Å": "N1 0.00 0.00 1.20; N2 -0.01 -1.66 1.42; Ru(s) -1.47 -0.83 0.12; Ru(s) 1.46 -0.83 0.12; Ru(s) 0.00 1.63 0.07; Ru(s) -0.01 -3.14 0.09"}}, "notes": ["No barrier was sought between the gas and its adsorbed state."], "run_times": ["a search for a fragment's poses with the learned potential PET-MAD (66 atoms): 91 s on 16 vCPUs (AMD EPYC).", "a search for a step's saddles with the learned potential PET-MAD (66 atoms): 223 s on 16 vCPUs (AMD EPYC).", "rev-vdW-DF2 search for a saddle and its ends in our DFT code, with the learned potential PET-MAD choosing the steps (66 atoms): 280 s on 16 vCPUs (AMD EPYC).", "rev-vdW-DF2 relaxation of a slab in our DFT code (64 atoms): 29 s on 16 vCPUs (AMD EPYC).", "rev-vdW-DF2 single point on a slab in our DFT code, with a search for lower electronic states, 3 runs (64 to 66 atoms): 16 to 310 s each on 16 vCPUs (AMD EPYC).", "r²SCAN+rVV10 single point on a slab in our DFT code, with a search for lower electronic states, 2 runs (64 to 66 atoms): 114 to 130 s each on 16 vCPUs (AMD EPYC).", "optB88-vdW single point on a slab in our DFT code, with a search for lower electronic states, 2 runs (64 to 66 atoms): 29 to 32 s each on 16 vCPUs (AMD EPYC).", "RPBE single point on a slab in our DFT code, with a search for lower electronic states, 2 runs (64 to 66 atoms): 24 to 26 s each on 16 vCPUs (AMD EPYC).", "searches for saddles and their ends with a learned potential, and not DFT (66 atoms): 10 s on one shared H100.", "rev-vdW-DF2 force constants of an adsorbate by finite differences in our DFT code (66 atoms): 106 s on 16 vCPUs (AMD EPYC)."]}